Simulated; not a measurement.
{"formula": "La3Co4Al2", "space_group": "C2/m", "property": "orbital make-up of the electronic states", "method": {"name": "r²SCAN, with Löwdin's projections of the states", "program": "our DFT code", "known_error": "In our tests on 61 crystals, our DFT code and VASP agreed within 0.05 eV on a centre and 1 point on a share nine times in ten, but another choice of orbitals often changes a share by 10 to 60% of itself, and typically moves a centre by 0.1 eV, or by 0.3 for an early metal's d and 0.7 for a metal's p."}, "notes": ["Our DFT code projects the states on free atoms' orbitals, made orthogonal by Löwdin's method, and our own script averages over energy, so counts and shares are approximate.", "A shell's centre is the mean energy of the middle 80% of its filled states, over all its element's atoms, and its marks are the means around their 10% and 90% points. Its count includes its share of the bonds, so a formally empty shell has one too.", "Energies are from the Fermi level, and states are counted down to −12 eV, or −17 for La 5d and Al 3p. A shell may have gaps between its marks, so its centre is a mean and needn't be a level. Weight in a distant band can pull a mark far out, and the centre too.", "Densities of states are of both spins, and are converged to about 5%, except beside narrow peaks and in dips. Those at the Fermi level are averaged over about 0.1 eV, so beside a steep edge they take in its tail.", "The rest of the states lies in shells that aren't named, such as most elements' outer s, or in no orbital, as between the atoms. Most metals' empty p shells aren't projected on, so their neighbours' counts and shares take in part of that weight.", "The d shell of La is wide enough to take in part of the neighbours' states, so its weight in the filled states and at the Fermi level can be too high.", "The f shell of La is empty in the free atom, so its count is mixed in from other states, and its weight in the filled states and at the Fermi level depends much on the projection.", "The remaining notes are on the crystal's structure and ground state.", "r²SCAN puts the magnetic metals Cr, Fe and Co too low in energy beside many of their compounds, so one that has been made can seem unstable, most of all where that element is among its competing phases.", "r²SCAN can give a metal moments that are too large, or that the real one lacks, and can choose the wrong order."], "caution": "The crystal's structure or ground state is in some doubt; see the notes after the results.", "values": {"filled_shells": {"La 5d": {"electrons_per_atom": 2.3, "centre_eV": -1.98, "lower_mark_eV": -4.8, "upper_mark_eV": -0.4}, "La 4f": {"electrons_per_atom": 0.2, "centre_eV": -1.43, "lower_mark_eV": -3.3, "upper_mark_eV": -0.3}, "Co 3d": {"electrons_per_atom": 7.8, "centre_eV": -2.21, "lower_mark_eV": -3.6, "upper_mark_eV": -0.8}, "Al 3p": {"electrons_per_atom": 2.4, "centre_eV": -2.37, "lower_mark_eV": -4.6, "upper_mark_eV": -0.5}}, "states_at_the_fermi_level_per_eV_per_atom": 0.63, "mean_states_per_eV_per_atom_in_ranges_from_the_fermi_level": {"−1.5 to 0 eV": 1.05, "−0.3 to 0 eV": 0.65, "0 to 0.3 eV": 0.85, "0 to 1.5 eV": 1.08}, "shares_at_the_fermi_level_percent": {"Co 3d": 38, "La 5d": 36, "Al 3p": 12, "La 4f": 4, "the rest": 10}, "states_at_the_fermi_level_per_eV_per_atom_of_its_element": {"La 5d": 0.69, "La 4f": 0.067, "Co 3d": 0.54, "Al 3p": 0.35}}, "structure": {"cell": {"a": 10.771, "b": 4.281, "c": 8.2, "beta": 102.43}, "sites": [["La", "2a", 0, 0, 0], ["La", "4i", 0.372, 0, 0.6185], ["Co", "4i", 0.0777, 0, 0.6331], ["Co", "4i", 0.2343, 0, 0.9204], ["Al", "4i", 0.3302, 0, 0.2178]], "relaxed_in": "r²SCAN", "starting_structure": "a calculated one from the Open Quantum Materials Database"}, "ground_state": {"method": "r²SCAN", "program": "our DFT code", "energy_above_hull_meV_per_atom": 100, "magnetic_order": "ferromagnetic", "kind_of_order_is_decided_in_this_method": false}, "notes_on_the_results": {"notes": ["Within 1.5 eV of the Fermi level the density of states, per eV and atom and averaged over about 0.1 eV, is highest (1.49) at −1.00 eV. Within 1.5 eV of the Fermi level it is lowest (0.63) at the Fermi level.", "The remaining notes are on the crystal's structure and ground state.", "The magnetic order is undecided, since the lowest states are too close to rank with confidence."]}, "run_times": {"this_property": ["Our DFT code, r²SCAN single point with density of states (9 atoms, 405 k-points, 2,312-point k-mesh for the density of states, spin-polarised): 2.1 min on 16 vCPUs (AMD EPYC)."]}}